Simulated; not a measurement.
{"formula": "MnPaSeS2", "space_group": "P2_1/m", "property": "orbital make-up of the electronic states", "method": {"name": "r²SCAN, with Löwdin's projections of the states", "program": "our DFT code", "known_error": "In our tests on 61 crystals, our DFT code and VASP agreed within 0.05 eV on a centre and 1 point on a share nine times in ten, but another choice of orbitals often changes a share by 10 to 60% of itself, and typically moves a centre by 0.1 eV, or by 0.3 for an early metal's d and 0.7 for a metal's p."}, "notes": ["Our DFT code projects the states on free atoms' orbitals, made orthogonal by Löwdin's method, and our own script averages over energy, so counts and shares are approximate.", "A shell's centre is the mean energy of the middle 80% of its filled states, over all its element's atoms, and its marks are the means around their 10% and 90% points. Its count includes its share of the bonds, so a formally empty shell has one too.", "Energies are from the valence-band top, and states are counted down to −12 eV, or −17 for Pa 6d, Se 4p and S 3p. A shell may have gaps between its marks, so its centre is a mean and needn't be a level. Weight in a distant band can pull a mark far out, and the centre too.", "In reality the 5f states of Pa are much changed by spin–orbit coupling and by correlation, which are left out, so their figures are only a rough guide.", "The shares of the highest filled and the lowest empty state are means over any states that are degenerate with them. Those within 0.3 eV can differ, since a flatter band nearby can outweigh that state.", "The rest of the states lies in shells that aren't named, such as most elements' outer s, or in no orbital, as between the atoms. Most metals' empty p shells aren't projected on, so their neighbours' counts and shares take in part of that weight.", "The d shell of Pa is wide enough to take in part of the neighbours' states, so its weight in the filled states can be too high.", "These states are calculated without spin–orbit coupling, which would split Se 4p.", "The remaining notes are on the crystal's structure and ground state.", "Few compounds of Pa have been made, so a missing competing phase is likelier than usual.", "A partly filled 5f shell has several states in r²SCAN, and a calculation can end in one that is up to 0.1 eV per atom above the lowest, with another gap and another ranking of the magnetic orders.", "r²SCAN puts the filled 5f levels of protactinium too high and the empty ones too low, so the real gap may be much wider than r²SCAN's.", "r²SCAN can choose the wrong magnetic order, or give one to a crystal that really has none."], "caution": "The crystal's structure or ground state is in some doubt; see the notes after the results.", "values": {"filled_shells": {"Mn 3d": {"electrons_per_atom": 5.3, "centre_eV": -3.71, "lower_mark_eV": -5.2, "upper_mark_eV": -1.7}, "Pa 6d": {"electrons_per_atom": 2.5, "centre_eV": null, "lower_mark_eV": null, "upper_mark_eV": -1.9}, "Pa 5f": {"electrons_per_atom": 1.7, "centre_eV": -1.6, "lower_mark_eV": -4.2, "upper_mark_eV": -0.3}, "Se 4p": {"electrons_per_atom": 4.6, "centre_eV": -3.49, "lower_mark_eV": -5.5, "upper_mark_eV": -1.7}, "S 3p": {"electrons_per_atom": 4.6, "centre_eV": -4.02, "lower_mark_eV": -5.9, "upper_mark_eV": -2.1}}, "shares_within_0.3_eV_of_the_valence_band_top_percent": {"Pa 5f": 68, "Pa 6d": 14, "Mn 3d": 9, "S 3p": 3, "Se 4p": 2, "the rest": 3}, "shares_within_0.3_eV_of_the_conduction_band_bottom_percent": {"Pa 5f": 81, "Mn 3d": 7, "Pa 6d": 4, "S 3p": 2, "Se 4p": 2, "the rest": 4}, "shares_of_the_highest_filled_state_percent": {"Pa 5f": 61, "Pa 6d": 17, "Mn 3d": 15, "S 3p": 3, "Se 4p": 1, "the rest": 4}, "shares_of_the_lowest_empty_state_percent": {"Pa 5f": 85, "Pa 6d": 6, "Mn 3d": 4, "S 3p": 2, "the rest": 4}}, "structure": {"cell": {"a": 7.373, "b": 3.808, "c": 8.418, "beta": 111.22}, "sites": [["Mn", "2e", 0.1947, 0.25, 0.181], ["Pa", "2e", 0.7663, 0.25, 0.2744], ["Se", "2e", 0.5645, 0.25, 0.8478], ["S", "2e", 0.0631, 0.25, 0.8613], ["S", "2e", 0.1843, 0.25, 0.4744]], "relaxed_in": "r²SCAN", "starting_structure": "a calculated one from the Alexandria database"}, "ground_state": {"method": "r²SCAN", "program": "our DFT code", "energy_above_hull_meV_per_atom": 53, "magnetic_order": "antiferromagnetic"}, "notes_on_the_results": {"notes": ["Part of Pa 6d lies far down, among the s bands, which pull its lower mark down to −13.6 eV, and can pull its centre too, which comes out at −5.57 eV, so neither is given as a value.", "The remaining notes are on the crystal's structure and ground state.", "The ground state's moments on protactinium are the spins alone, without the orbital moments that spin–orbit coupling brings. The real moments on protactinium, and their order, may be quite different, or they may vanish."]}, "run_times": {"this_property": ["Our DFT code, r²SCAN single point with density of states (20 atoms, 96 k-points, 420-point k-mesh for the density of states, spin-polarised): 2.6 min on 16 vCPUs (Intel Xeon)."]}}